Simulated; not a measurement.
{"formula": "Ho2Al3Si2", "space_group": "C2/m", "property": "surface energy and work function", "of": {"face": "(0 1 0)", "termination": "Ho2Al3Si2, with Ho2Al3Si2 at 2.01 Å beneath it as cut"}, "method": {"name": "r²SCAN on a slab", "program": "our DFT code", "known_error": "In our r²SCAN tests, work functions were 0.2 eV too low on average and up to 0.7 (37 faces of 16 crystals), and five elements' mean surface energies within 21% of measurement; compounds' are untested."}, "notes": ["The surface stress is rough: in our test on one face of a metal, it went from 0.8 to 1.9 N/m with the mesh and the thickness.", "The cut breaks 12.3 Ho–Al (3.00 to 3.17 Å), 12.3 Ho–Si (2.95 to 2.98 Å), 9.2 Al–Al (2.75 to 3.04 Å) and 6.2 Al–Si (2.60 Å) bonds per nm², for the two new faces together.", "The slab is bare and stoichiometric. A learned potential (PET-OMat) chose its cut and starting positions, from which r²SCAN relaxed it. A reconstruction may have been missed, and no other thickness was tried.", "The remaining notes are on the crystal's structure and ground state.", "Ho is calculated as trivalent, with its 4f electrons held in the core, so their moment and levels are left out. Its PAW file is pslibrary's, regenerated with an added f projector that was set by agreement with VASP."], "values": {"surface_energy_J_per_m2": 1.37, "work_function_eV": 3.96, "tensile_surface_stress_averaged_over_directions_N_per_m": 2.3, "outer_atoms_move_out_from_slab_middle_A": {"Si": 0.14, "Al": {"least": -0.08, "greatest": 0.03}, "Ho": 0.01}}, "structure": {"cell": {"a": 10.084, "b": 4.02, "c": 6.566, "beta": 100.8}, "sites": [["Ho", "4i", 0.3802, 0, 0.6774], ["Al", "2a", 0, 0, 0], ["Al", "4i", 0.3062, 0, 0.1319], ["Si", "4i", 0.0928, 0, 0.6405]], "relaxed_in": "r²SCAN", "starting_structure": "a measured one from the Crystallography Open Database", "slab": {"atoms": 42, "thickness_A": 12.1, "surface_cell": {"a": 6.57, "b": 10.08, "gamma": 79.2}}}, "ground_state": {"method": "r²SCAN", "program": "our DFT code", "energy_above_hull_meV_per_atom": 0, "magnetic_order_without_4f_moments": "none"}, "run_times": {"this_property": ["The learned potential PET-OMat, first guess at the structure, which DFT may not use (7 atoms): 11 s on 4 vCPUs (Intel Xeon).", "The learned potential PET-OMat, screening and relaxations of candidate slabs, 3 runs (at most 112 atoms): from 23 s (1 face) to 2.7 min (15 faces) on 16 vCPUs, summing to 3.7 min.", "Our DFT code, r²SCAN relaxation in a fixed cell, 4 runs (cell with vacuum): from 20 s (14 atoms, 81 k-points, 5 steps) to 50 s (28 atoms, 35 k-points, 7 steps) on 16 vCPUs, summing to 2.4 min.", "Our DFT code, r²SCAN single point, 3 runs: from 35 s (7 atoms, 1,560 k-points) to 3.4 min (35 atoms, 60 k-points, cell with vacuum) on 4 vCPUs (Intel Xeon 6975P-C), summing to 4.9 min.", "Our DFT code, r²SCAN single point, 5 runs: from 13 s (14 atoms, 196 k-points, cell with vacuum) to 1.7 min (14 atoms, 770 k-points) on 16 vCPUs, summing to 4.0 min.", "Together these used 3.0 vCPU-hours.", "These runs were for 4 cuts of its faces together."]}}